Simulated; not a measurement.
{"formula": "Sr2Ge3Si", "space_group": "Fmmm", "property": "plasma frequency and Fermi velocity", "method": {"name": "r²SCAN", "program": "The DFT code and BoltzTraP2 26.3.1", "known_error": "In our tests on 28 metals, its plasma frequencies missed the measured ones by 13% in the median and were mostly too high, most of all in the magnets Fe and FeSn, at 1.7 and 2.6 times the measured."}, "notes": ["BoltzTraP2 interpolated the bands from 320 irreducible k-points. The sums over the Fermi surface are at 300 K, without spin–orbit coupling. The plasma frequency is Drude's, unscreened. All electrons are taken to have one mean free path λ, which isn't calculated. Correlations that make electrons heavier are left out."], "structure": {"cell": {"a": 9.147, "b": 9.334, "c": 14.228}, "sites": [["Sr", "8f", 0.25, 0.25, 0.25], ["Sr", "8g", 0.2446, 0, 0], ["Ge", "8i", 0, 0, 0.1652], ["Ge", "16m", 0, 0.2329, 0.4114], ["Si", "8i", 0, 0, 0.3352]], "relaxed_in": "r²SCAN", "starting_structure": "a calculated one from the Alexandria database"}, "values": {"plasma_frequency_eV": 3.84, "rms_fermi_velocity_1e5_m_per_s": 6.31, "resistivity_times_mean_free_path_1e-16_ohm_m2": 22.5, "lowest_plasma_frequency_eV": 2.66, "highest_plasma_frequency_eV": 4.7, "resistivity_times_mean_free_path_along_best_axis_1e-16_ohm_m2": 16.8, "resistivity_times_mean_free_path_along_worst_axis_1e-16_ohm_m2": 40.0}, "ground_state": {"method": "r²SCAN", "program": "dft", "energy_above_hull_meV_per_atom": 85, "magnetic_order": "none"}, "notes_on_the_results": {"notes": ["The plasma frequency is 4.70 eV along b, 3.88 along c and 2.66 along a, with a root mean square of 3.84. On their own k-mesh, these sums have 0.36 states per eV and atom at the Fermi level.", "The resistivity times λ is 16.8 × 10⁻¹⁶ Ω m² along b, 20.6 along c and 40.0 along a, with a harmonic mean of 22.5."]}, "run_times": {"this_property": ["r²SCAN single point with band energies, 5 runs (12 atoms, 147 k-points): from 10 s (bands at 48 k-points) to 31 s (bands at 320 k-points) on 16 vCPUs (AMD EPYC), summing to 1.8 min.", "BoltzTraP2, band interpolation and Boltzmann transport, 3 runs (12 atoms, 6 bands): from 4 s (48 irreducible k-points) to 6 s (320 irreducible k-points) on 4 vCPUs (AMD EPYC), summing to 15 s.", "Together these used 30 vCPU-minutes."]}}